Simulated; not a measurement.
{"formula": "Ba2CuTeO6", "space_group": "I4/mmm", "property": "refractive index and optical absorption", "method": {"name": "r²SCAN by independent particles, moved to HSE06's gap, without excitons, local fields, phonons or spin–orbit coupling", "program": "dft", "known_error": "We have no test on magnets, and in our tests on 54 other crystals with direct gaps over 1.2 eV, it missed the refractive index measured below the gap by 3% on average."}, "notes": ["The onsets share the error of HSE06's gap. In our tests on nine magnetic oxides of copper, HSE06's gap was always wider than the measured one, by 1.4 eV on average.", "The remaining notes are on the crystal's structure and ground state.", "A real form can lie above another if it is made at high pressure or temperature. DFT can also misrank two forms, as r²SCAN puts rutile above anatase, and hcp Co above bcc.", "r²SCAN can choose the wrong magnetic order, or give one to a crystal that really has none."], "caution": "Some of these results are doubtful; see the notes after them.", "values": {"refractive_index_at_long_wavelengths": 2.09, "electronic_permittivity": 4.37, "refractive_index_at_589_nm": 2.19, "refractive_index_at_589_nm_by_polarisation": {"across c": 2.24, "along c": 2.07}, "birefringence_at_long_wavelengths": 0.134, "birefringence_at_589_nm": 0.181, "abbe_number": 12, "onset_of_direct_absorption_at_1_per_μm_eV": 3.14, "onset_above_band_gap_eV": 0.17, "onset_of_direct_absorption_at_10_per_μm_eV": 3.22, "direct_absorption_at_589_nm_per_μm": 0, "efficiency_of_an_ideal_solar_cell_0.5_μm_thick_by_direct_absorption_percent": 3.1}, "structure": {"cell": {"a": 5.588, "c": 8.729}, "sites": [["Ba", "4d", 0, 0.5, 0.25], ["Cu", "2a", 0, 0, 0], ["Te", "2b", 0, 0, 0.5], ["O", "4e", 0, 0, 0.2813], ["O", "8h", 0.2524, 0.2524, 0]], "relaxed_in": "r²SCAN", "starting_structure": "a measured one from the Crystallography Open Database"}, "ground_state": {"method": "r²SCAN", "program": "dft", "energy_above_hull_meV_per_atom": 7, "magnetic_order": "antiferromagnetic"}, "notes_on_the_results": {"notes": ["Every transition is moved up by 1.89 eV, which makes the least direct gap 3.09 eV, as in HSE06. The band gap in HSE06 is 2.97 eV, and without phonons nothing is absorbed between the two.", "The transition across r²SCAN's least direct gap is forbidden or nearly so: its Kane energy 2|p|²/m is under 0.01 eV. No transition at that point up to 3.0 eV higher has a mean Kane energy of 1 eV.", "The polarisations' onsets lie close together: their spread, from where one reaches 1 per μm to where all do, is 0.01 eV.", "Up to 10 eV, the mean ε₂, smoothed, has peaks of 3.1 at 3.4 eV, 2.9 at 4.2 eV and 2.3 at 5.9 eV.", "Sunlight (AM1.5G) offers 2.0 mA/cm² above the band gap of 2.97 eV, of which a film 500 nm thick on a mirror, with no reflection at its front, absorbs 1.3 by direct transitions. With only the radiative loss of a perfect absorber with that gap, a film's efficiency would be 3.1%. That is as uncertain as the absorption near the edge.", "The shift exceeds the gap that it corrects, so the strength of the absorption near the edge is uncertain. Where that absorption is strong, the index is uncertain too, even at long wavelengths. In a magnet one shift for all transitions is crude, and those within an ion's own shell, which colour many such crystals, are missing. If p, d or f levels of Te form a band edge, spin–orbit coupling mixes them, which can brighten a weak or forbidden transition, though not one that parity forbids.", "The order of its spins splits polarisations that the given structure makes alike, so the spread of the onsets is unsure, and the birefringence may owe something to that order.", "The remaining notes are on the crystal's structure and ground state.", "The crystal's relaxation began in space group I4/m with 10 atoms in the primitive cell, and ended within 0.03 Å of the higher symmetry of space group I4/mmm.", "The crystal lies 7 meV per atom above another structure of this formula, one from the Materials Project in space group P-1.", "Without a U, the gap in r²SCAN of a compound with moments on an open d shell can be several times too narrow."]}, "run_times": {"this_property": ["HSE06 single point with band energies (20 atoms, 30 k-points, bands at 4 k-points, spin-polarised): 65 s on 16 vCPUs (AMD EPYC).", "r²SCAN single point with independent-particle optics, 2 runs (20 atoms, 150 k-points, spin-polarised): 40 s (1 k-point for the optics, 46 empty bands) and 16 min (80 empty bands) on 16 vCPUs (AMD EPYC).", "Together these used 4.8 vCPU-hours."]}}